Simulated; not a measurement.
{"formula": "Ba2Au3Sn6", "space_group": "P-62m", "property": "orbital make-up of the electronic states", "method": {"name": "r²SCAN, with Löwdin's projections of the states", "program": "our DFT code", "known_error": "In our tests on 61 crystals, our DFT code and VASP agreed within 0.05 eV on a centre and 1 point on a share nine times in ten, but another choice of orbitals often changes a share by 10 to 60% of itself, and typically moves a centre by 0.1 eV, or by 0.3 for an early metal's d and 0.7 for a metal's p."}, "notes": ["Our DFT code projects the states on free atoms' orbitals, made orthogonal by Löwdin's method, and our own script averages over energy, so counts and shares are approximate.", "A shell's centre is the mean energy of the middle 80% of its filled states, over all its element's atoms, and its marks are the means around their 10% and 90% points. Its count includes its share of the bonds, so a formally empty shell has one too.", "Energies are from the Fermi level, and states are counted down to −12 eV, or −17 for Ba 5p, Sn 5s and Sn 5p. A shell may have gaps between its marks, so its centre is a mean and needn't be a level. Weight in a distant band can pull a mark far out, and the centre too.", "Densities of states are of both spins, and are converged to about 5%, except beside narrow peaks and in dips. Those at the Fermi level are averaged over about 0.1 eV, so beside a steep edge they take in its tail.", "The rest of the states lies in shells that aren't named, such as most elements' outer s, or in no orbital, as between the atoms. Most metals' empty p shells aren't projected on, so their neighbours' counts and shares take in part of that weight.", "The empty d shell of Ba is projected on for the shares, and not for the counts.", "The d shell of Ba is wide enough to take in part of the neighbours' states, so its weight at the Fermi level can be too high.", "These states are calculated without spin–orbit coupling, which would split Au 5d, Ba 5p and Sn 5p.", "The remaining notes are on the crystal's structure and ground state.", "r²SCAN puts grey tin, the reference for Sn, about 0.1 eV per atom too far below white tin, the metal (against the real difference in Mehl et al., arXiv:2010.07168). So a metal's formation energy can be about 0.1 eV too high for each Sn atom, as our fit to measured intermetallics also finds, with a wide scatter. That changes its energy above the hull only where elemental Sn is a competing phase."], "values": {"filled_shells": {"Ba 5p": {"electrons_per_atom": 6.0, "centre_eV": -14.1, "lower_mark_eV": -14.2, "upper_mark_eV": -13.7}, "Au 5d": {"electrons_per_atom": 9.6, "centre_eV": -5.21, "lower_mark_eV": -6.1, "upper_mark_eV": -3.9}, "Sn 5s": {"electrons_per_atom": 1.6, "centre_eV": -7.32, "lower_mark_eV": -10.1, "upper_mark_eV": -2.4}, "Sn 5p": {"electrons_per_atom": 2.8, "centre_eV": -3.15, "lower_mark_eV": -7.4, "upper_mark_eV": -0.7}}, "states_at_the_fermi_level_per_eV_per_atom": 0.33, "mean_states_per_eV_per_atom_in_ranges_from_the_fermi_level": {"−1.5 to 0 eV": 0.39, "−0.3 to 0 eV": 0.31, "0 to 0.3 eV": 0.38, "0 to 1.5 eV": 0.48}, "shares_at_the_fermi_level_percent": {"Sn 5p": 53, "Ba 5d": 19, "Sn 5s": 12, "Au 5d": 7, "the rest": 9}, "states_at_the_fermi_level_per_eV_per_atom_of_its_element": {"Ba 5d": 0.35, "Au 5d": 0.087, "Sn 5s": 0.075, "Sn 5p": 0.32}}, "structure": {"cell": {"a": 8.55, "c": 4.87}, "sites": [["Ba", "2c", "1/3", "2/3", 0], ["Au", "3g", 0.3537, 0, 0.5], ["Sn", "3f", 0.2022, 0, 0], ["Sn", "3g", 0.6748, 0, 0.5]], "relaxed_in": "r²SCAN", "starting_structure": "a calculated one from the Alexandria database"}, "ground_state": {"method": "r²SCAN", "program": "our DFT code", "energy_above_hull_meV_per_atom": 74, "magnetic_order": "none"}, "notes_on_the_results": {"notes": ["Within 1.5 eV of the Fermi level the density of states, per eV and atom and averaged over about 0.1 eV, is highest (0.80) at the upper end of that range. Within 1.5 eV of the Fermi level it is lowest (0.30) at −0.10 eV."]}, "run_times": {"this_property": ["Our DFT code, r²SCAN single point with density of states, 2 runs (11 atoms, 175 k-points, 1,134-point k-mesh for the density of states): 29 to 36 s each on 16 vCPUs (AMD EPYC).", "Of these, the runs added for the analysis of the shells (methods run: r²SCAN) used 9.6 vCPU-minutes.", "Of these, the runs added for the analysis of the Fermi level (methods run: r²SCAN) used 7.7 vCPU-minutes.", "A calculation may also rest on runs that weren't added for it."]}}